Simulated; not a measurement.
{"formula": "SrRh2H8", "space_group": "Cmmm", "property": "relaxed structure and formation energy", "method": {"name": "r²SCAN", "program": "dft", "known_error": "On compounds other than oxides and halides in our tests, it missed measured formation enthalpies by 0.06 eV per atom and volumes by 1.6% on average. Its competing phases and elements may have used any of our builds. Put on one zero, their energies agreed within 0.13 meV per atom in nine of ten, but about one magnetic run in fifty ended in another state."}, "notes": ["The hull is built from a list of measured and predicted phases of these elements, in the same method. Most of those were relaxed by a learned potential and then loosely by DFT, which in a few left the potential's cell as it was.", "In our tests the cohesive energies of 22 transition metals missed by 0.4 eV per atom on average, and a compound carries its elements' errors in proportion.", "The states at the Fermi level are averaged over about 0.1 eV.", "The formation energy leaves out zero-point energy, which matters with so much hydrogen.", "A label such as H1 counts that element's sites, in the structure's order.", "The formation energy is relative to fcc Sr (ferromagnetic in r²SCAN, unlike the real metal; the moments lower that metal by about 8 meV per Sr atom), fcc Rh and H₂ molecules.", "Our list of phases has no other structure of this formula, so none was compared."], "structure": {"cell": {"a": 5.324, "b": 8.677, "c": 3.84}, "sites": [["Sr", "2a", 0, 0, 0], ["Rh", "4j", 0, 0.3269, 0.5], ["H", "4i", 0, 0.3151, 0], ["H", "4l", 0, 0.5, 0.2709], ["H", "8q", 0.1788, 0.1526, 0.5]], "relaxed_in": "r²SCAN", "before_relaxation": {"source": "a calculated one, made by putting other elements into a structure from the Materials Project or the Crystallography Open Database and relaxing it with the learned potential PET-OMat", "space_group": "C2/m", "cell": {"a": 5.341, "b": 8.827, "c": 3.829, "beta": 90.67}, "sites": [["Sr", "2a", 0, 0, 0], ["Rh", "4h", 0, 0.3281, 0.5], ["H", "4g", 0, 0.3162, 0], ["H", "4i", 0.4741, 0, 0.2735], ["H", "8j", 0.1769, 0.154, 0.5099]]}}, "values": {"formation_energy_eV_per_atom": -0.277, "energy_above_hull_meV_per_atom": 69, "cohesive_energy_eV_per_atom": 3.13, "band_gap_eV": 0.0, "states_at_fermi_level_per_eV_per_atom": 0.08, "unenhanced_sommerfeld_coefficient_mJ_per_K2_per_mol_of_atoms": 0.18, "density_g_per_cm3": 5.64, "volume_Å3_per_atom": 8.06, "magnetic_order": "none", "dimensions_of_bonding": 3, "is_polar": false, "nearest_neighbours_Å": {"Rh–H": 1.72, "H–H": 1.91, "Sr–H": 2.52}, "neighbours": {"Sr": "14 H (8 at 2.52, 2 at 2.73 and 4 at 2.86 Å)", "Rh": "8 H at 1.72 to 1.92 Å", "H1": "2 H at 1.91 Å, 2 Rh at 1.92 Å and 1 Sr at 2.73 Å", "H2": "2 Rh at 1.74 Å (119° apart) and 2 Sr at 2.86 Å", "H3": "2 Rh at 1.72 and 1.79 Å (116° apart) and 2 Sr at 2.52 Å"}, "shortest_distances_of_other_pairs_Å": {"Rh–Rh": 2.98, "Sr–Rh": 3.43, "Sr–Sr": 3.84}, "lowest_mixture_of_other_formulas": [{"formula": "SrRhH5", "space_group": "Pbcm", "share_of_atoms": 0.636, "formation_energy_eV_per_atom": -0.527, "structure_is_by_analogy": true}, {"formula": "Rh3H8", "space_group": "I4/mmm", "share_of_atoms": 0.333, "formation_energy_eV_per_atom": -0.03, "structure_is_from": "our own calculations"}, {"formula": "H2", "share_of_atoms": 0.03}], "energy_above_that_mixture_meV_per_atom": 69}, "notes_on_the_results": {"notes": ["DFT reaches this structure both by itself and after a learned potential has taken the relaxation's first steps. No distortion of lower symmetry was looked for, except any that an order of spins or orbitals brings, so the crystal may be unstable against one.", "The crystal's relaxation began in space group C2/m with 11 atoms in the primitive cell, and ended within 0.03 Å of the higher symmetry of space group Cmmm.", "Through its 14 H, Sr shares faces with 2 Sr and 4 Rh, and edges with 2 Sr and 8 Rh. Through its 8 H, Rh shares faces with 2 Sr, edges with 4 Sr and 3 Rh, and corners with 2 Rh.", "No moments survive from a start with parallel spins."]}, "run_times": {"relaxation_and_ground_state": ["The learned potential PET-MAD, first guess at the structure, which DFT may not use (11 atoms): 17 s on 4 vCPUs (AMD EPYC).", "r²SCAN single point, 5 runs (11 atoms): from 7 s (360 k-points, light settings) to 20 s (960 k-points) on 4 vCPUs (Intel Xeon), summing to 59 s.", "r²SCAN relaxation, 4 runs (11 atoms): from 6 s (160 k-points, 5 steps) to 15 s (420 k-points, 5 steps) on 16 vCPUs (Intel Xeon), summing to 41 s.", "r²SCAN single point with band energies (11 atoms, 480 k-points, bands at 401 k-points): 8 s on 16 vCPUs (Intel Xeon).", "Together these used 18 vCPU-minutes."]}}